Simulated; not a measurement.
{"formula": "InGaO3", "space_group": "P6_3/mmc", "property": "relaxed structure and ground state", "method": {"name": "r²SCAN+D4", "program": "dft", "in_general": "The crystal is relaxed with density functional theory in a plane-wave PAW code, using r²SCAN+D4, with spin. That is r²SCAN, a meta-GGA functional, with the D4 correction for dispersion forces. DFT starts from a learned potential's guess (PET-MAD or PET-OMat) where that lies near the starting structure, and from the starting structure too where the guess goes far. A few collinear magnetic orders are tried wherever a moment survives, and the relaxation keeps the starting symmetry unless such an order lowers it. All this is at 0 K, for perfectly ordered crystals, without zero-point energy, spin–orbit coupling or a Hubbard U. D4 adds an attraction between pairs of atoms, whose strength goes by their elements, their numbers of neighbours and their estimated charges, and a term for triples. For many elements the pairs' strength can change abruptly with the number of neighbours, which put steps of up to 40 meV per atom in the energies of their measured crystals as we scaled the cells. Such steps turned up with Be, Na, Mg, K, Ca, Cr, Mn, Fe, Co, Ni, Rb, Sr, Tc, Ru, Pd, In, Sn, Cs, Ba, Eu, Re, Os, Tl and Pb, though seldom with some of them. Smaller ones, of up to about 7 meV per atom, also turned up with some of the other elements, most often Mo and W."}, "notes": ["The dispersion term of r²SCAN+D4 can change abruptly with an atom's number of neighbours. As we scaled measured crystals' cells, this put steps of up to 8 meV per atom in the energies of some with In. We didn't check this crystal or its elements' references for such a step. One could make its cell and energy wrong."], "structure": {"cell": {"a": 3.313, "c": 12.014}, "sites": [["In", "2a", 0, 0, 0], ["Ga", "2c", "1/3", "2/3", 0.25], ["O", "2b", 0, 0, 0.25], ["O", "4f", "1/3", "2/3", 0.0875]], "relaxed_in": "r²SCAN+D4", "starting_structure": "a measured one from the Crystallography Open Database", "before_relaxation": {"space_group": "P6_3/mmc", "cell": {"a": 3.31, "c": 12.039}, "sites": [["In", "2a", 0, 0, 0], ["Ga", "2c", "1/3", "2/3", 0.25], ["O", "2b", 0, 0, 0.25], ["O", "4f", "1/3", "2/3", 0.0861]]}}, "values": {"volume_Å3_per_atom": 11.42, "density_g_per_cm3": 6.76, "formation_energy_eV_per_atom": -2.023, "band_gap_eV": 2.28, "least_direct_gap_eV": 2.52, "magnetic_order": "none"}, "measured": ["Measured at an unlisted temperature: a = 3.310 Å and c = 12.039 Å (Shannon and Prewitt, Journal of Inorganic and Nuclear Chemistry 30, 1389, 1968; COD 4031807). The relaxed volume is the same. In the measured cell, the relaxed fractional coordinates put every atom within 0.02 Å of its measured place."], "notes_on_the_results": {"notes": ["Relaxed InGaO₃: space group P6_3/mmc, 10 atoms in the primitive cell, 11.42 Å³ per atom, 6.76 g/cm³", "Neighbours: In has 6 O at 2.18 Å [InO₆ octahedron, angles 81 to 99°]. Ga has 5 O (3 at 1.91 and 2 at 1.95 Å) [GaO₅ trigonal bipyramid]. O1 has 3 Ga at 1.91 Å. O2 has 1 Ga at 1.95 Å and 3 In at 2.18 Å. The shortest In–In distance is 3.31 Å, Ga–Ga 3.31 Å and In–Ga 3.56 Å.", "Formation energy: −2.023 eV per atom, from fcc In (space group Fm-3m, not its usual form), α-Ga (space group Cmce) and O₂ molecules.", "Magnetism: no moments survive from a start with parallel spins.", "Band gap (r²SCAN+D4): 2.28 eV, indirect, from a point near k = (0.25, 0, 0) to Γ. The least direct gap is 2.52 eV, at Γ. Here k is in the reciprocal axes of the conventional cell."]}, "run_times": {"this_calculation": ["r²SCAN+D4 single point, 2 runs (10 atoms): 5 s (363 k-points) and 8 s (98 k-points, spin-polarised) on 4 vCPUs (AMD EPYC).", "r²SCAN+D4 relaxation (10 atoms, 98 k-points, 6 steps): 8 s on 4 vCPUs (AMD EPYC).", "r²SCAN+D4 single point with band energies, 3 runs (10 atoms, 98 k-points): from 4 s (bands at 11 k-points) to 9 s (bands at 70 k-points) on 4 vCPUs (AMD EPYC), summing to 17 s.", "Together these used 2.5 vCPU-minutes."]}}